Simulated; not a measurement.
{"formula": "ReGaSi", "space_group": "P4/nmm", "property": "effective masses", "method": {"name": "r²SCAN without spin–orbit coupling or phonons, as the bare bands' conductivity masses, averaged over each edge's carriers at 300 K", "program": "The DFT code and BoltzTraP2 26.3.1"}, "notes": ["A carrier's mass is the harmonic mean over directions.", "The distance to the next band is the least at one k-point, among the states within 0.1 eV of the edge.", "Spin–orbit coupling on its heavy atoms can change the masses markedly.", "Coordinates of k are in the reciprocal axes of the conventional cell.", "The remaining notes are on the crystal's structure and ground state.", "In an intermetallic compound, boride, carbide or silicide of a transition metal, the gap in r²SCAN can be too wide as well as too narrow."], "caution": "Some of these results are doubtful; see the notes after them.", "structure": {"origin_choice": 2, "cell": {"a": 3.189, "c": 8.026}, "sites": [["Re", "2c", 0.25, 0.25, 0.2299], ["Ga", "2c", 0.25, 0.25, 0.5858], ["Si", "2c", 0.25, 0.25, 0.9151]], "relaxed_in": "r²SCAN", "starting_structure": "a calculated one from the Materials Cloud three-dimensional crystals database, as copied in the data set Massive Atomic Diversity"}, "values": {"electron_mass_mₑ": 0.52, "electron_masses_by_direction_mₑ": {"in the ab plane": 0.61, "along c": 0.41}, "electron_density_of_states_mass_mₑ": 1.4, "effective_density_of_conduction_states_at_300_K_per_cm3": 4.1e+19, "conduction_bottom_at": "near k = (0.21, 0, 0)", "distance_to_the_next_conduction_band_eV": 1.45, "hole_mass_mₑ": 0.38, "hole_masses_by_direction_mₑ": {"in the ab plane": 0.25, "along c": 30}, "hole_density_of_states_mass_mₑ": 1.2, "effective_density_of_valence_states_at_300_K_per_cm3": 3.3e+19, "valence_top_at": "Γ", "distance_to_the_next_valence_band_eV": 0.06}, "ground_state": {"method": "r²SCAN", "program": "dft", "energy_above_hull_meV_per_atom": 0, "magnetic_order": "none"}, "notes_on_the_results": {"notes": ["The gap of these bands, 0.33 eV, is well under HSE06's with spin–orbit coupling, 0.62, so a light band's mass is probably too light."], "on_the_method": {"known_error": "These bands' gap is far from HSE06's, which our tests don't cover, and a light band's mass can then be off by a factor of two or more."}}, "run_times": {"this_property": ["r²SCAN single point with band energies, 7 runs (6 atoms, 256 k-points): from 5 s (bands at 2 k-points) to 10 s (bands at 320 k-points) on 4 vCPUs (AMD EPYC), summing to 54 s.", "BoltzTraP2, band interpolation and Boltzmann transport (6 atoms, 4 bands, 743 irreducible k-points): 38 s on 4 vCPUs (AMD EPYC).", "Together these used 6.1 vCPU-minutes."]}}